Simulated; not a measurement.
{"fragment": "cyclo[CH2CH2CH2CH2CH2CH2]", "formula": "C6H12", "face": "TiSi(210)", "about": "Part of a network of reactions for the thermal atomic layer deposition of TiSi on itself. The slab was cut from the crystal at rev-vdW-DF2's lattice (a = 6.520, b = 3.632, c = 4.994 Å), and is 8.2 Å thick, with its lowest 56% of atoms held and Si outermost. In rev-vdW-DF2 it had the lowest surface energy of 38 endings of 9 low-index faces that aren't polar, each in its smallest cell, at chemical potentials midway between those of the film's equilibria with its two neighbouring solids. In rev-vdW-DF2's tests of this slab with Cl, CO and an adatom, a finer k-mesh than the energies' moved an energy of adsorption by up to 0.005 eV (0.3%), a wider cell (where the site was the same) by 0.006 eV (0.4%), and more held layers by 0.03 eV (1.6%), where the percentages are of those energies' mean size.", "method": "Plane-wave PAW DFT. rev-vdW-DF2 made the structures and vibrations, from starts that learned potentials proposed, and r²SCAN+rVV10, optB88-vdW and RPBE are single points on those structures. optB88-vdW is close kin to rev-vdW-DF2, so their agreement shows little, and RPBE has no dispersion, so it binds large fragments too weakly. A star marks what is adsorbed. Each fragment is alone in its cell on a clean face, where a film that grows is crowded and rough. Energies are electronic, with no zero-point energy unless they say so. The slab is Ti32Si32, with its lowest 36 atoms held, in a cell of 0.97 nm² by 27.5 Å, with a dipole correction. Its k-mesh is 2×2 shifted for structures and 3×3 shifted for energies, which are extrapolated from a Gaussian smearing of 0.2 eV. Each energy had a search for lower electronic states. rev-vdW-DF2's also tested for a magnet, and the other methods have spin only where it found one. Free molecules and solids were relaxed in rev-vdW-DF2 too, in cells and meshes of their own, and each method has one cutoff for them and the slab. Atoms count as bonded within 1.22 times the sum of their covalent radii plus 0.1 Å, and hollows of different stacking aren't told apart. Wavenumbers are with the slab held still, so by the reduced mass the stretch of a bond to one of its atoms is too low, by up to about half where that atom is much the lighter.", "search": "The learned potential PET-MAD relaxed 112 starts, which were made by docking it at random sites. It then tried 96 changes to the lowest. Another learned potential relaxed 144 more starts. DFT relaxed 5 of the proposed structures.", "known_errors": ["Against 9 binding energies of H, O and small molecules on Ru, Rh and Ir, derived from measurements, the mean absolute error was 0.33 eV (29% of the mean size) in rev-vdW-DF2, 0.49 (43%) in r²SCAN+rVV10, 0.33 (29%) in optB88-vdW and 0.29 (25%) in RPBE. In rev-vdW-DF2, all of them were too strong. RPBE's error is mostly that of NH₃ and two alkanes, which it binds too weakly or not at all. In rev-vdW-DF2, 7 differences between them of over 0.2 eV (0.61 on average) were 25% off, and 100% had the right sign. So rev-vdW-DF2 missed our pass mark (0.2 eV and 25%, with differences under 50% off and 85% right in sign). Trends between faces are barely tested. No measured case had a halogen, a precursor or a large ligand, or was on Mo or a compound.", "A random 75 early fragments were searched again, about three times as hard and from another seed. In rev-vdW-DF2 that found a state over 0.1 eV lower (3% of a mean formation energy) in 6 of them, by at most 0.8 eV. The larger ones among them had had about 50 to 65 starts on PET-MAD, where later ones have 112."], "adsorption_energy_eV": {"reaction": "cyclo[CH2CH2CH2CH2CH2CH2](g) → cyclo[CH2CH2CH2CH2CH2CH2]*", "rev-vdW-DF2": -0.6, "r²SCAN+rVV10": -0.63, "optB88-vdW": -0.69, "RPBE": 0.23, "range": "0.92 eV, 171% of their mean size (0.09 eV without RPBE)", "signs": "differ, but only by RPBE's"}, "formation_energy_eV": {"reaction": "6 CH4(g) → cyclo[CH2CH2CH2CH2CH2CH2]* + 6 H2(g)", "rev-vdW-DF2": 3.21, "r²SCAN+rVV10": 3.72, "optB88-vdW": 3.14, "RPBE": 4.94, "range": "1.80 eV, 48% of their mean size (0.58 eV without RPBE)", "signs": "agree"}, "desorption": {"about": "Whole, by detailed balance with an ideal gas, assuming that every collision sticks with no barrier, on 15 sites a nm². It may react sooner. The adsorbate's atoms vibrate harmonically on a rigid slab, with imaginary modes and those under 50 cm⁻¹ raised to that, which understates the entropy of what is loosely bound.", "°C": [200, 300, 400], "rev-vdW-DF2_zero_point_change_on_adsorbing_eV": -0.0, "free_energy_of_adsorption_at_10_Pa_eV": {"rev-vdW-DF2": [0.55, 0.78, 1.0], "r²SCAN+rVV10": [0.52, 0.75, 0.97], "optB88-vdW": [0.46, 0.69, 0.92]}, "log10_rate_constant_per_s": {"rev-vdW-DF2": [9.8, 10.7, 11.4], "r²SCAN+rVV10": [9.5, 10.5, 11.2], "optB88-vdW": [8.8, 10.0, 10.7], "range": [1.0, 0.7, 0.7]}, "unbound_at_this_structure_or_too_weakly_bound_for_a_rate_in": ["RPBE"]}, "in_rev-vdW-DF2": {"bonded": "no bond to the slab", "bonds_to_the_slab_Å": "none, and the nearest contact is 2.15 Å", "own_bonds_Å": {"C1–C4": 1.53, "C4–C7": 1.53, "C7–C10": 1.53, "C10–C13": 1.53, "C1–C16": 1.53, "C13–C16": 1.53}, "bader_charge_e": -0.08, "bader_charges_e": {"C1": 0.04, "C4": -0.0, "C7": 0.04, "C10": 0.04, "C13": 0.05, "C16": 0.04}, "work_function_eV": {"clean": 4.59, "with_it": 4.14}, "largest_move_of_a_slab_atom_Å": 0.09, "wavenumbers_cm-1": "35 43 54 71 78 106 247 251 388 422 436 532 767 792 798 852 855 876 918 1005 1016 1018 1023 1071 1083 1152 1194 1242 1246 1249 1270 1303 1321 1325 1332 1339 1422 1428 1428 1433 1444 1469 2649 2882 2888 2901 2910 2911 2918 2948 2956 2961 2961 2964", "poses_and_their_eV_above_it_on_the_structures_mesh": [["no bond to the slab", 0.0], ["no bond to the slab", 0.02]], "structure_Å": "C1 0.00 0.00 3.13; H2 0.56 -0.18 4.07; H3 0.68 0.56 2.46; C4 -0.37 -1.35 2.51; H5 0.53 -1.94 2.27; H6 -0.94 -1.12 1.56; C7 -1.34 -2.14 3.39; H8 -1.60 -3.09 2.91; H9 -0.83 -2.39 4.34; C10 -2.60 -1.31 3.67; H11 -3.28 -1.88 4.33; H12 -3.14 -1.15 2.72; C13 -2.25 0.04 4.29; H14 -1.81 -0.12 5.30; H15 -3.17 0.64 4.44; C16 -1.26 0.82 3.43; H17 -1.74 1.08 2.47; H18 -0.98 1.77 3.91"}, "run_times": ["a search for a fragment's poses with the learned potential PET-MAD (82 atoms): 585 s on 16 vCPUs (AMD EPYC).", "relaxations with a learned potential, and not DFT (82 atoms): 15 s on one shared H100.", "rev-vdW-DF2 relaxation of a slab, 6 runs (64 to 82 atoms): 52 to 558 s each on 16 vCPUs (AMD EPYC, Intel Xeon).", "rev-vdW-DF2 single point on a slab, with a search for lower electronic states, 3 runs (64 to 82 atoms): 33 to 312 s each on 16 vCPUs (AMD EPYC, Intel Xeon).", "r²SCAN+rVV10 single point on a slab, with a search for lower electronic states, 2 runs (64 to 82 atoms): 89 to 213 s each on 16 vCPUs (AMD EPYC).", "optB88-vdW single point on a slab, with a search for lower electronic states, 2 runs (64 to 82 atoms): 38 to 43 s each on 16 vCPUs (AMD EPYC, Intel Xeon).", "RPBE single point on a slab, with a search for lower electronic states, 2 runs (64 to 82 atoms): 33 to 59 s each on 16 vCPUs (AMD EPYC).", "rev-vdW-DF2 force constants of an adsorbate by finite differences in the DFT code, 3 runs (82 atoms): 491 to 791 s each on 16 vCPUs (AMD EPYC, Intel Xeon)."]}